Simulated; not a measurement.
{"formula": "Zr3RuCu", "space_group": "Cmcm", "property": "electric field gradients and quadrupole couplings", "method": {"name": "r²SCAN", "program": "dft", "known_error": "In our tests on 74 crystals, 83 quadrupole couplings of various elements lay typically 10% from the measured ones, and within 25% four times in five, though small ones can be far off."}, "notes": ["The gradients are for atoms at rest. Vzz is the tensor's principal value of largest size. A coupling is the size of eQVzz/h, for the isotope's tabulated quadrupole moment Q (Stone, IAEA, INDC(NDS)-0833, 2021). A site's number counts its element's sites in the structure's order."], "caution": "Some of these results are doubtful; see the notes after them.", "values": {"sites": {"Zr1": {"Vzz_1e21_V_per_m2": -0.73, "asymmetry": 0.85, "isotope": "91Zr", "quadrupole_coupling_size_MHz": 3.1, "highest_NQR_line_MHz": 0.839}, "Zr2": {"Vzz_1e21_V_per_m2": 1.38, "asymmetry": 0.16, "isotope": "91Zr", "quadrupole_coupling_size_MHz": 5.87, "highest_NQR_line_MHz": 1.75}, "Zr3": {"Vzz_1e21_V_per_m2": 1.87, "asymmetry": 0.92, "isotope": "91Zr", "quadrupole_coupling_size_MHz": 7.94, "highest_NQR_line_MHz": 2.13}, "Ru": {"Vzz_1e21_V_per_m2": 1.11, "asymmetry": 0.23, "isotope": "101Ru", "quadrupole_coupling_size_MHz": 12.3, "highest_NQR_line_MHz": 3.66}, "Cu": {"Vzz_1e21_V_per_m2": -2.18, "asymmetry": 0.02, "Vzz_axis": "along b", "isotope": "63Cu", "quadrupole_coupling_size_MHz": 11.6, "highest_NQR_line_MHz": 5.8}}}, "structure": {"cell": {"a": 4.623, "b": 17.239, "c": 4.644}, "sites": [["Zr", "4c", 0, 0.0612, 0.25], ["Zr", "4c", 0, 0.2495, 0.25], ["Zr", "4c", 0, 0.4388, 0.25], ["Ru", "4c", 0, 0.6588, 0.25], ["Cu", "4c", 0, 0.8443, 0.25]], "relaxed_in": "r²SCAN", "starting_structure": "a calculated one from the Alexandria database"}, "ground_state": {"method": "r²SCAN", "program": "dft", "energy_above_hull_meV_per_atom": 49, "magnetic_order": "none"}, "notes_on_the_results": {"notes": ["By Löwdin's projections, Cu's d orbitals hold 9.67 electrons, and dxy + dx²−y² − (dxz + dyz)/2 − dz² is −0.01, with z along the axis of Vzz. These counts move charge from anions to cations, so they compare only between sites with like neighbours, and to about 0.03 electron. A positive imbalance makes Vzz more positive, but uneven p orbitals, which aren't counted, often outweigh it.", "At Zr1, Zr2, Zr3 and Ru, a coarser mesh of k-points may change the gradient by up to a quarter, or by 0.04 × 10²¹ V/m² where it is small.", "Where the asymmetry is near 1, Vzz's sign and axis say little."]}, "run_times": {"this_property": ["r²SCAN single point with electric field gradients, 2 runs (10 atoms): 16 s (1,080 k-points) and 25 s (2,160 k-points) on 16 vCPUs (AMD EPYC).", "r²SCAN single point (10 atoms, 540 k-points): 41 s on 4 vCPUs (AMD EPYC).", "Together these used 14 vCPU-minutes."]}}